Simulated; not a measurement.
{"material": "amorphous SiO₂/largely crystalline HfO₂ with an oxide layer of 75% Gd and 25% Ge", "family": "dipole layers between amorphous silica and largely crystalline hafnia", "design": {"dopant": "Ge", "codopant": "Gd", "share": 75}, "added_cations_1e14_per_cm2": {"Gd": 5.44, "Ge": 1.81}, "method": "Learned potentials made this structure. NEP89 quenched the two films, and PET-MAD relaxed them, and then, with every mass set to 25 u, melted the middle of the stack at 5000 K, held it at 3200 K for 4.5 ps, cooled it to 1400 K in 9 ps and then to 100 K, and relaxed it. r²SCAN in VASP at 420 eV (PAW, Γ point, dipole correction) then relaxed it for up to 12 steps, towards 0.12 eV/Å. Atoms tagged 0 stayed where the potentials put them, and those tagged 2 moved as one body. A threshold shift is the vacuum step of a blank, which is the same stack with a layer of HfO₂, less this stack's. The learned potential is poor for open 4f shells, so it melted Y in place of Gd, and only the DFT relaxation tells the two apart. There Gd is trivalent, with its 4f electrons held in the core, so their levels are left out of the gap. Our DFT code has no PAW file of Eu, Gd or Yb with 4f in the core, so VASP calculated these cells. The undoped ones are our DFT code's.", "check_against_measurements": "This method missed its check: for six elements, differences between mean shifts were 0.32 V off, where 0.25 was allowed and predicting no change gives 0.44. That supports a large change's direction, and not its size. The other quantities are unchecked. Measured with Gd alone, in other stacks: about −0.35 V from a cap of unknown dose, though +0.11 V without the gate's silicon overlayer (Caraveo-Frescas et al., Applied Physics Letters, 2012). No measured shift was compared for Ge.", "limits": "There is no silicon channel, gate metal or fixed charge, and the layer was put at the interface by hand. The potentials have no explicit long-range electrostatics. PET-MAD's energies favour large dipoles more than r²SCAN's do, so it probably exaggerates differences between layers. The slab's free faces can set its gap. The melt's height is fixed by an assumed volume for each oxide, which the added thickness mostly repeats.", "note": "This is one small glass. Its step scatters from glass to glass by 0.6 to 1.2 V, depending on the layer, so only the mean of many is a prediction. A state's shares are of its weight inside VASP's PAW spheres, and another division would give other shares.", "zero_of_the_shifts": "The blank only adds HfO₂ to HfO₂, which should shift nothing, yet its vacuum step lies 0.26 ± 0.05 V from that of the stack with no layer, for an unknown cause. So the zero of these shifts is unsure by about that much, and those from the blank were mostly more negative than the measured ones.", "threshold_shift_of_all_cells_V": {"mean": -0.382, "standard_error": 0.074, "cells": 127, "mean_from_the_stack_with_no_layer": -0.122}, "r2SCAN": {"vacuum_step_hafnia_less_silica_eV": 0.403, "slab_gap_eV": 3.229, "highest_filled_state_shares": {"O": 0.95, "Si": 0.0, "Hf": 0.05, "Gd": 0.0, "Ge": 0.0}, "lowest_empty_state_shares": {"O": 0.4, "Si": 0.07, "Hf": 0.1, "Gd": 0.31, "Ge": 0.12}, "threshold_shift_V": -1.694, "largest_force_left_eV_per_angstrom": 0.064, "dopants": {"Gd": {"effective_coordination_number": 4.91, "oxygen_bond_angstrom": 2.264, "share_of_its_oxygens_on_Si": 0.45, "share_of_its_oxygens_on_Hf": 0.55}, "Ge": {"effective_coordination_number": 4.38, "oxygen_bond_angstrom": 1.796, "share_of_its_oxygens_on_Si": 0.22, "share_of_its_oxygens_on_Hf": 0.67}}, "Si_O_Si_bridges": 42, "oxygens_on_one_Si": 12, "O_O_bonds": 0}, "structure_from_the_learned_potentials": {"cell_angstrom": [10.5, 10.5, 29.0], "elements": "O Si O Si O O O Si Si Si Si O O O O O O O Si O O O O O O O O Si Si O O O Si Si Si Si O O O O O Si O Si Si O O Si O O O Si Si Si O O Si O O O O O O O O O O Si Si O O Si O O O Hf Hf O O O O Hf Hf O O Hf O O O Hf Hf O Hf O O O O O O Hf Hf Hf O Hf Hf O O O O O O O O O Hf Hf Hf O O O O Hf Hf O O O Hf O O Hf O Hf Hf O Hf O O O O Hf O O O O O O Gd Ge O Gd Gd O O O O O O Gd O Gd O O Ge O Gd", "tags": "000111001000100001110011001000101100001100001110000111111100111110111110122111221122221221111121112222111211111111122221222222111121212122122222111111111111111111111", "positions_angstrom": [[5.39, 8.342, 5.65], [2.246, 3.444, 5.734], [2.34, 6.485, 7.718], [3.566, 8.938, 10.72], [9.197, 5.21, 10.505], [5.332, 4.131, 17.86], [1.194, 2.421, 5.016], [0.856, 8.887, 6.232], [7.83, 4.547, 9.908], [4.861, 2.137, 6.348], [2.404, 6.354, 6.089], [0.125, 1.775, 7.341], [6.569, 1.703, 12.308], [1.341, 10.381, 5.795], [5.27, 7.155, 7.966], [6.27, 3.005, 6.36], [5.158, 4.375, 8.209], [3.37, 3.882, 9.94], [2.076, 1.1, 10.87], [8.245, 4.982, 13.019], [3.773, 2.955, 5.441], [7.704, 4.504, 8.244], [0.448, 7.613, 11.95], [3.363, 4.727, 12.607], [3.962, 6.274, 5.72], [1.108, 8.76, 7.83], [2.532, 8.046, 9.852], [6.443, 4.4, 7.213], [5.823, 9.786, 6.264], [7.312, 9.922, 5.675], [7.424, 0.427, 10.078], [1.628, 7.661, 5.494], [3.105, 5.075, 14.198], [6.833, 1.801, 10.695], [0.986, 2.712, 8.321], [5.941, 8.342, 8.821], [6.418, 5.698, 6.221], [5.719, 9.681, 7.892], [3.239, 0.047, 10.509], [0.907, 0.347, 11.686], [4.353, 1.982, 7.9], [0.433, 1.247, 5.838], [5.031, 0.62, 5.79], [8.786, 10.09, 6.227], [9.669, 8.497, 11.68], [5.073, 8.597, 10.165], [6.378, 6.791, 13.285], [1.553, 7.498, 8.731], [9.752, 8.802, 5.964], [9.444, 0.815, 5.376], [1.853, 4.984, 5.399], [2.656, 3.93, 11.399], [0.2, 5.139, 9.965], [7.376, 6.136, 12.235], [9.52, 9.303, 10.28], [2.477, 2.377, 11.827], [5.959, 0.661, 13.452], [5.444, 2.357, 10.108], [0.121, 3.906, 8.969], [8.699, 10.322, 7.843], [7.508, 8.339, 9.162], [6.803, 5.489, 10.811], [8.428, 7.435, 12.046], [0.383, 6.586, 9.326], [1.554, 1.765, 9.491], [2.088, 3.343, 7.333], [1.206, 4.749, 11.209], [8.302, 9.772, 9.313], [4.522, 3.14, 9.039], [7.878, 3.013, 10.442], [3.444, 8.575, 12.249], [5.295, 6.881, 6.364], [9.007, 8.951, 19.28], [7.855, 0.52, 23.98], [7.527, 9.27, 22.166], [6.13, 5.738, 19.168], [6.738, 0.198, 16.533], [1.292, 7.452, 20.166], [10.296, 0.525, 23.929], [4.998, 9.276, 21.97], [0.333, 5.738, 17.773], [4.049, 5.18, 16.771], [1.165, 4.02, 22.455], [2.604, 4.019, 23.982], [5.045, 7.525, 23.928], [9.001, 5.77, 23.555], [0.573, 9.171, 17.528], [7.855, 4.02, 23.984], [2.278, 2.27, 22.167], [0.46, 2.37, 19.76], [9.409, 4.277, 17.707], [5.383, 6.73, 17.526], [7.106, 2.294, 19.403], [6.949, 0.585, 20.363], [2.605, 0.519, 23.981], [7.862, 5.296, 18.375], [6.227, 9.413, 18.106], [2.22, 0.987, 16.855], [7.527, 2.271, 22.168], [3.75, 5.769, 23.556], [3.75, 9.268, 23.555], [6.415, 4.021, 22.456], [0.728, 0.438, 20.223], [2.004, 5.801, 19.181], [0.41, 9.107, 19.538], [2.277, 9.27, 22.167], [1.325, 4.125, 20.236], [6.481, 7.42, 20.272], [2.599, 1.925, 19.303], [8.968, 3.082, 19.544], [7.653, 1.561, 17.633], [6.1, 3.9, 20.239], [3.427, 9.572, 18.588], [3.935, 5.51, 19.681], [4.017, 3.431, 19.38], [1.164, 0.52, 22.456], [9.001, 2.271, 23.557], [10.296, 4.025, 23.925], [10.25, 2.277, 21.971], [2.838, 6.858, 17.433], [7.856, 7.52, 23.981], [1.165, 7.52, 22.453], [9.0, 9.27, 23.556], [2.605, 7.519, 23.979], [10.249, 9.279, 21.97], [10.248, 5.779, 21.97], [7.196, 9.19, 19.801], [0.092, 2.448, 17.805], [8.542, 10.088, 15.815], [4.475, 8.517, 17.186], [2.277, 5.769, 22.167], [3.038, 0.288, 15.168], [6.414, 7.52, 22.455], [4.582, 0.337, 16.587], [6.414, 0.52, 22.455], [9.753, 7.227, 14.845], [7.528, 5.769, 22.169], [10.296, 7.525, 23.926], [3.134, 8.85, 15.506], [3.75, 2.269, 23.557], [5.0, 2.276, 21.973], [5.045, 4.024, 23.928], [5.046, 0.522, 23.927], [4.998, 5.779, 21.971], [1.579, 5.626, 14.438], [4.05, 6.261, 14.828], [7.957, 8.469, 14.425], [3.508, 0.788, 18.193], [3.536, 3.899, 15.213], [10.433, 0.606, 16.627], [10.347, 5.978, 13.204], [8.937, 3.867, 15.868], [6.47, 9.676, 13.161], [5.008, 1.712, 18.783], [4.349, 0.609, 13.686], [6.605, 1.39, 14.786], [9.422, 9.603, 12.918], [8.015, 3.087, 14.169], [1.006, 0.298, 14.581], [4.738, 8.129, 13.807], [2.737, 4.201, 17.92], [5.976, 8.799, 15.631], [10.487, 0.515, 13.151], [9.605, 1.95, 13.407], [0.961, 7.298, 16.253]]}, "structure_after_r2SCAN": {"cell_angstrom": [10.5, 10.5, 29.0], "elements": "O Si O Si O O O Si Si Si Si O O O O O O O Si O O O O O O O O Si Si O O O Si Si Si Si O O O O O Si O Si Si O O Si O O O Si Si Si O O Si O O O O O O O O O O Si Si O O Si O O O Hf Hf O O O O Hf Hf O O Hf O O O Hf Hf O Hf O O O O O O Hf Hf Hf O Hf Hf O O O O O O O O O Hf Hf Hf O O O O Hf Hf O O O Hf O O Hf O Hf Hf O Hf O O O O Hf O O O O O O Gd Ge O Gd Gd O O O O O O Gd O Gd O O Ge O Gd", "tags": "000111001000100001110011001000101100001100001110000111111100111110111110122111221122221221111121112222111211111111122221222222111121212122122222111111111111111111111", "positions_angstrom": [[5.39, 8.342, 5.65], [2.246, 3.444, 5.734], [2.34, 6.485, 7.718], [3.56, 8.94, 10.712], [9.216, 5.182, 10.505], [5.462, 3.951, 17.777], [1.194, 2.421, 5.016], [0.856, 8.887, 6.232], [7.863, 4.496, 9.902], [4.861, 2.137, 6.348], [2.404, 6.354, 6.089], [0.125, 1.775, 7.341], [6.554, 1.63, 12.295], [1.341, 10.381, 5.795], [5.27, 7.155, 7.966], [6.27, 3.005, 6.36], [5.158, 4.375, 8.209], [3.393, 3.856, 9.929], [2.078, 1.081, 10.857], [8.255, 4.91, 12.999], [3.773, 2.955, 5.441], [7.704, 4.504, 8.244], [0.429, 7.489, 11.902], [3.444, 4.677, 12.585], [3.962, 6.274, 5.72], [1.108, 8.76, 7.83], [2.545, 8.045, 9.827], [6.443, 4.4, 7.213], [5.823, 9.786, 6.264], [7.312, 9.922, 5.675], [7.447, 0.39, 10.079], [1.628, 7.661, 5.494], [3.189, 4.954, 14.199], [6.862, 1.764, 10.7], [0.986, 2.712, 8.321], [5.941, 8.342, 8.821], [6.418, 5.698, 6.221], [5.719, 9.681, 7.892], [3.253, 0.046, 10.474], [0.914, 0.318, 11.66], [4.353, 1.982, 7.9], [0.433, 1.247, 5.838], [5.031, 0.62, 5.79], [8.786, 10.09, 6.227], [9.665, 8.407, 11.664], [5.074, 8.593, 10.165], [6.345, 6.666, 13.22], [1.553, 7.498, 8.731], [9.752, 8.802, 5.964], [9.444, 0.815, 5.376], [1.853, 4.984, 5.399], [2.693, 3.903, 11.393], [0.222, 5.134, 9.974], [7.388, 6.053, 12.202], [9.534, 9.239, 10.267], [2.489, 2.352, 11.814], [5.979, 0.563, 13.444], [5.497, 2.351, 10.082], [0.121, 3.906, 8.969], [8.699, 10.322, 7.843], [7.511, 8.323, 9.128], [6.812, 5.417, 10.776], [8.4, 7.378, 12.01], [0.388, 6.569, 9.302], [1.557, 1.761, 9.481], [2.088, 3.343, 7.333], [1.251, 4.723, 11.189], [8.323, 9.744, 9.314], [4.549, 3.128, 9.043], [7.929, 2.958, 10.426], [3.379, 8.567, 12.228], [5.295, 6.881, 6.364], [9.046, 8.794, 19.282], [8.089, 0.314, 23.88], [7.76, 9.064, 22.067], [6.24, 5.542, 19.13], [6.752, 0.098, 16.552], [1.439, 7.273, 20.11], [10.529, 0.319, 23.829], [5.232, 9.07, 21.871], [0.463, 5.581, 17.8], [4.148, 5.006, 16.764], [1.398, 3.814, 22.356], [2.838, 3.812, 23.882], [5.279, 7.318, 23.829], [9.234, 5.564, 23.456], [0.602, 9.003, 17.575], [8.088, 3.814, 23.884], [2.511, 2.064, 22.068], [0.631, 2.185, 19.72], [9.561, 4.126, 17.702], [5.486, 6.551, 17.506], [7.3, 2.119, 19.382], [7.081, 0.402, 20.286], [2.839, 0.313, 23.882], [7.972, 5.082, 18.332], [6.29, 9.248, 18.042], [2.264, 0.76, 16.849], [7.761, 2.065, 22.069], [3.983, 5.563, 23.457], [3.984, 9.062, 23.456], [6.648, 3.815, 22.357], [0.866, 0.249, 20.113], [2.146, 5.612, 19.166], [0.444, 8.903, 19.591], [2.511, 9.064, 22.067], [1.528, 3.917, 20.182], [6.64, 7.203, 20.2], [2.76, 1.73, 19.263], [9.13, 2.91, 19.523], [7.84, 1.377, 17.604], [6.26, 3.695, 20.15], [3.569, 9.376, 18.534], [4.095, 5.295, 19.599], [4.178, 3.225, 19.303], [1.397, 0.314, 22.356], [9.234, 2.064, 23.457], [10.529, 3.819, 23.826], [10.483, 2.071, 21.872], [2.954, 6.668, 17.437], [8.089, 7.314, 23.881], [1.398, 7.314, 22.354], [9.234, 9.064, 23.456], [2.838, 7.312, 23.88], [10.482, 9.073, 21.87], [10.482, 5.573, 21.87], [7.226, 9.006, 19.742], [0.219, 2.33, 17.778], [8.522, 9.952, 15.814], [4.558, 8.309, 17.139], [2.511, 5.562, 22.067], [3.046, 0.123, 15.153], [6.648, 7.314, 22.356], [4.626, 0.191, 16.506], [6.648, 0.313, 22.355], [9.836, 7.139, 14.837], [7.761, 5.563, 22.07], [10.53, 7.319, 23.827], [3.141, 8.689, 15.493], [3.984, 2.063, 23.458], [5.233, 2.07, 21.873], [5.278, 3.818, 23.829], [5.279, 0.315, 23.828], [5.232, 5.572, 21.872], [1.658, 5.466, 14.436], [4.128, 6.135, 14.837], [7.976, 8.338, 14.441], [3.618, 0.595, 18.137], [3.634, 3.75, 15.17], [10.427, 0.445, 16.674], [10.392, 5.845, 13.23], [9.093, 3.793, 15.842], [6.504, 9.585, 13.127], [5.167, 1.531, 18.657], [4.369, 0.48, 13.682], [6.63, 1.269, 14.784], [9.459, 9.509, 12.902], [8.022, 3.018, 14.219], [1.019, 0.19, 14.566], [4.739, 8.038, 13.757], [2.858, 4.005, 17.887], [5.994, 8.661, 15.599], [10.501, 0.436, 13.143], [9.602, 1.867, 13.379], [1.061, 7.202, 16.286]]}, "run_times": ["melt and quench of 2 cells with the learned potential PET-MAD, 64 runs (165 atoms): 3,140 to 6,475 s each on 4 vCPUs (AMD EPYC, Intel Xeon).", "r²SCAN relaxation in VASP, 128 runs (165 atoms): 1,196 to 7,557 s each on 16 vCPUs (AMD EPYC, Intel Xeon).", "HSE06 single point in VASP, 4 runs (165 atoms): 1,632 to 2,377 s each on 16 vCPUs (AMD EPYC)."]}